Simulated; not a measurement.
{"formula": "Zr4MnRu3", "space_group": "P4/mmm", "property": "magnetic moments under pressure", "method": {"name": "r²SCAN, from cells of slightly less and more volume with the shape and atoms relaxed, at 0 K", "program": "dft", "known_error": "In our tests of r²SCAN on three strongly magnetic metals, the net moment's fall with pressure was within 12% of the measured one in two of them, but three times too small in YFe₂, and in 29 crystals whose d ln m/d ln V was 1 or more, another meta-GGA found no magnetic order in half, and typically differed by a factor of two in the rest."}, "notes": ["The remaining notes are on the crystal's structure and ground state.", "r²SCAN can give a metal moments that are too large, or that the real one lacks, and can choose the wrong order."], "caution": "Some of these results are doubtful; see the notes after them.", "structure": {"cell": {"a": 3.246, "c": 13.353}, "sites": [["Zr", "2g", 0, 0, 0.1319], ["Zr", "2g", 0, 0, 0.377], ["Mn", "1c", 0.5, 0.5, 0], ["Ru", "1d", 0.5, 0.5, 0.5], ["Ru", "2h", 0.5, 0.5, 0.2558]], "relaxed_in": "r²SCAN", "starting_structure": "a calculated one from the Alexandria database"}, "values": {"log_moment_slope_with_log_volume": 2.37, "hydrostatic_bulk_modulus_GPa": 127}, "ground_state": {"method": "r²SCAN", "program": "dft", "energy_above_hull_meV_per_atom": 38, "magnetic_order": "ferromagnetic"}, "notes_on_the_results": {"notes": ["With 2% less and more volume (steps of 0.02 in ln V), and the shape and atoms relaxed, in the same magnetic order, the pressure changes by +2.68 and −2.38 GPa, which is a bulk modulus of 127 GPa. Each 1% of volume changes a by 0.18% and c by 0.64%.", "The integral of the spin density's size, which is 0.63 μB per atom, changes by −5.41% when squeezed and by +4.08% when stretched, so d ln m/d ln V is 2.37. The net moment changes by −0.243 and +0.251 μB per formula unit.", "Its elastic constants didn't settle whether the structure is mechanically stable, and these results are for it with its symmetry kept."]}, "run_times": {"this_property": ["r²SCAN relaxation in a fixed cell, 7 runs (8 atoms, 676 k-points, spin-polarised): from 14 s to 41 s (both of those: 3 steps) on 16 vCPUs, summing to 3.5 min."]}}